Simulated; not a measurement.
{"material": "amorphous SiO₂/largely crystalline HfO₂ with an oxide layer of 50% Dy and 50% Ti", "family": "dipole layers between amorphous silica and largely crystalline hafnia", "design": {"dopant": "Dy", "codopant": "Ti", "share": 50}, "added_cations_1e14_per_cm2": {"Dy": 3.63, "Ti": 3.63}, "method": "Learned potentials made this structure. NEP89 quenched the two films, and PET-MAD relaxed them, and then, with every mass set to 25 u, melted the middle of the stack at 5000 K, held it at 3200 K for 4.5 ps, cooled it to 1400 K in 9 ps and then to 100 K, and relaxed it. r²SCAN in our DFT code at 500 eV (PAW, Γ point, dipole correction) then relaxed it for up to 12 steps, towards 0.12 eV/Å. Atoms tagged 0 stayed where the potentials put them, and those tagged 2 moved as one body. The undoped stacks' and crystalline oxides' values were calculated beforehand in our DFT code, with the same PAW files. A threshold shift is the vacuum step of a blank, which is the same stack with a layer of HfO₂, less this stack's. The learned potential is poor for open 4f shells, so it melted Y in place of Dy, and only the DFT relaxation tells the two apart. There Dy is trivalent, with its 4f electrons held in the core, so their levels are left out of the gap.", "check_against_measurements": "This method missed its check: for six elements, differences between mean shifts were 0.32 V off, where 0.25 was allowed and predicting no change gives 0.44. That supports a large change's direction, and not its size. The other quantities are unchecked. Measured with Dy alone, in other stacks: about −0.25 V from a 1 nm cap, of which an unknown share reached the interface (Van Elshocht et al., Journal of Vacuum Science and Technology B 27, 209, 2009). Measured with Ti alone, in other stacks: about +0.25 V for 1 nm of its oxide (Maeng et al., Applied Physics Letters 96, 082905, 2010).", "limits": "There is no silicon channel, gate metal or fixed charge, and the layer was put at the interface by hand. The potentials have no explicit long-range electrostatics. PET-MAD's energies favour large dipoles more than r²SCAN's do, so it probably exaggerates differences between layers. The slab's free faces can set its gap. The melt's height is fixed by an assumed volume for each oxide, which the added thickness mostly repeats.", "note": "This is one small glass. Its step scatters from glass to glass by 0.6 to 1.2 V, depending on the layer, so only the mean of many is a prediction. A state's shares are as our DFT code divides it among the atoms, and another division would give other shares.", "caution": "Some of these results are doubtful; see the notes after them.", "zero_of_the_shifts": "The blank only adds HfO₂ to HfO₂, which should shift nothing, yet its vacuum step lies 0.26 ± 0.05 V from that of the stack with no layer, for an unknown cause. So the zero of these shifts is unsure by about that much, and those from the blank were mostly more negative than the measured ones. This layer's mean shift is negative from the blank and positive from the stack with no layer, so the calculation doesn't show which way it moves a threshold.", "threshold_shift_of_all_cells_V": {"mean": -0.219, "standard_error": 0.068, "cells": 127, "mean_from_the_stack_with_no_layer": 0.053}, "r2SCAN": {"vacuum_step_hafnia_less_silica_eV": -1.373, "slab_gap_eV": 3.288, "highest_filled_state_shares": {"O": 0.95, "Si": 0.0, "Hf": 0.04, "Ti": 0.0, "Dy": 0.0}, "lowest_empty_state_shares": {"O": 0.2, "Si": 0.01, "Hf": 0.01, "Ti": 0.77, "Dy": 0.01}, "threshold_shift_V": -0.627, "largest_force_left_eV_per_angstrom": 0.053, "dopants": {"Dy": {"effective_coordination_number": 5.12, "oxygen_bond_angstrom": 2.258, "share_of_its_oxygens_on_Si": 0.22, "share_of_its_oxygens_on_Hf": 0.67}, "Ti": {"effective_coordination_number": 4.78, "oxygen_bond_angstrom": 1.896, "share_of_its_oxygens_on_Si": 0.4, "share_of_its_oxygens_on_Hf": 0.45}}, "Si_O_Si_bridges": 43, "oxygens_on_one_Si": 10, "O_O_bonds": 0}, "HSE06_on_that_structure": {"vacuum_step_hafnia_less_silica_eV": -1.468, "slab_gap_eV": 4.588}, "structure_from_the_learned_potentials": {"cell_angstrom": [10.5, 10.5, 29.0], "elements": "O O O O Si O O Si O O O Si O O Si O O Si O O O O O O O O O O Si O Si O Si O O Si O Si O O O O Si O Si O O Si O O Si Si Si O O Si O O O O O Si Si O Si Si O Si Si Si O O O O O O O O O O O Hf Hf O Hf Hf O O O O O O O O O O O O O Hf O Hf O Hf O O O Hf O O O O Hf O O O O O Hf O Hf O Hf Hf Hf Hf Hf Hf Hf Hf O O O Hf Hf O O Hf O O O Hf O Hf Ti O Dy O O Ti Ti O Dy O O O O O Dy O O O O Dy Ti O", "tags": "1011110101001111001100110100100110001000100101010101011100000001010010011121111122212121112221212222221212111222111122121121111121221222222211121111111111111111111111", "positions_angstrom": [[1.328, 2.043, 9.861], [8.316, 8.392, 5.519], [9.629, 6.921, 16.204], [10.198, 2.917, 12.612], [2.624, 2.521, 10.739], [5.925, 1.428, 12.892], [6.318, 6.711, 5.34], [3.095, 5.76, 11.196], [1.421, 1.264, 5.594], [3.936, 1.802, 10.047], [6.534, 1.057, 6.019], [5.37, 5.598, 6.032], [6.003, 0.291, 10.533], [4.205, 5.649, 9.97], [9.257, 9.681, 11.319], [9.539, 5.473, 12.428], [9.181, 1.003, 5.66], [1.27, 0.757, 8.891], [10.461, 0.266, 11.401], [7.71, 3.587, 12.526], [0.269, 9.429, 5.795], [5.67, 9.144, 5.827], [9.831, 8.218, 11.852], [3.147, 7.625, 8.567], [2.613, 5.385, 7.635], [7.554, 7.194, 12.253], [7.86, 4.992, 8.196], [8.038, 2.604, 7.377], [6.877, 8.099, 13.479], [3.978, 0.631, 5.795], [2.709, 4.539, 6.251], [9.086, 6.324, 10.04], [6.416, 0.105, 12.084], [3.137, 3.019, 6.548], [5.168, 0.045, 8.092], [8.206, 8.943, 8.419], [1.41, 9.653, 9.456], [0.126, 0.5, 6.178], [1.202, 4.577, 5.659], [2.591, 0.856, 7.964], [5.885, 9.203, 12.753], [9.595, 8.329, 7.84], [6.825, 8.054, 6.101], [8.054, 10.478, 12.099], [2.78, 1.459, 6.463], [2.388, 1.92, 12.241], [8.992, 4.563, 5.857], [8.99, 6.843, 11.586], [10.44, 6.802, 5.866], [7.511, 1.686, 17.766], [10.389, 5.257, 6.339], [2.604, 8.53, 9.789], [3.793, 6.082, 8.476], [2.327, 7.235, 10.89], [9.31, 3.828, 10.246], [8.663, 10.444, 14.697], [3.939, 5.173, 5.363], [8.042, 10.459, 7.854], [7.034, 8.044, 7.73], [0.086, 0.824, 7.79], [4.993, 6.322, 7.432], [9.786, 8.22, 6.225], [7.77, 4.099, 6.847], [8.447, 9.16, 9.986], [9.235, 4.966, 9.066], [4.66, 0.33, 9.643], [6.305, 4.276, 6.188], [5.329, 0.082, 6.469], [9.15, 3.908, 11.878], [7.97, 1.132, 6.742], [10.423, 5.112, 7.974], [3.788, 9.573, 10.219], [3.641, 6.469, 16.0], [10.346, 3.38, 20.066], [5.792, 6.934, 23.606], [1.952, 6.905, 19.772], [4.613, 3.43, 19.904], [7.26, 5.472, 17.558], [10.008, 8.739, 18.108], [5.267, 3.624, 14.439], [8.554, 1.682, 21.843], [1.834, 8.679, 23.232], [4.42, 10.431, 22.133], [3.009, 3.186, 16.305], [9.668, 3.433, 22.133], [3.402, 10.325, 18.197], [5.832, 5.177, 21.65], [1.561, 7.821, 14.51], [2.088, 8.384, 17.775], [9.153, 10.185, 16.217], [8.233, 6.929, 23.658], [2.982, 10.43, 23.656], [3.305, 5.181, 21.844], [9.848, 10.434, 20.004], [0.541, 6.932, 23.604], [1.953, 10.352, 19.605], [5.792, 3.43, 23.607], [0.584, 8.679, 21.647], [2.982, 3.43, 23.66], [1.833, 5.18, 23.232], [8.233, 10.43, 23.656], [7.086, 8.679, 23.233], [4.597, 8.668, 18.022], [1.834, 1.678, 23.232], [4.771, 5.02, 17.847], [0.582, 5.181, 21.646], [7.196, 6.911, 19.689], [0.867, 8.592, 19.56], [4.64, 6.848, 19.88], [3.305, 1.682, 21.843], [8.556, 8.68, 21.843], [8.553, 5.181, 21.842], [3.363, 6.794, 18.226], [7.13, 10.492, 19.67], [7.816, 1.319, 14.646], [4.577, 1.622, 17.976], [8.233, 3.432, 23.66], [5.832, 1.672, 21.65], [6.101, 5.207, 19.455], [0.582, 1.671, 21.648], [1.213, 2.129, 16.519], [10.146, 0.099, 13.989], [7.085, 1.678, 23.234], [6.062, 8.692, 19.47], [6.054, 1.733, 19.406], [0.63, 5.216, 19.549], [0.651, 1.535, 19.628], [8.397, 3.563, 17.418], [4.419, 3.432, 22.136], [8.69, 7.0, 18.114], [2.982, 6.93, 23.657], [5.833, 8.678, 21.65], [4.638, 10.42, 19.965], [9.67, 10.431, 22.131], [7.085, 5.18, 23.234], [3.305, 8.68, 21.843], [0.542, 3.432, 23.602], [4.42, 6.932, 22.133], [5.792, 10.431, 23.606], [0.541, 10.431, 23.604], [2.092, 2.352, 18.521], [8.609, 10.452, 18.209], [2.297, 4.91, 18.389], [9.67, 6.931, 22.131], [2.681, 6.509, 14.447], [10.169, 3.48, 16.274], [5.851, 5.424, 15.774], [9.632, 5.088, 18.245], [3.485, 5.788, 12.768], [6.825, 2.716, 13.92], [3.584, 3.436, 18.102], [6.216, 7.057, 14.484], [3.062, 3.343, 14.03], [7.456, 8.701, 17.928], [7.974, 9.022, 14.277], [9.921, 6.958, 19.942], [7.206, 3.522, 19.371], [1.992, 0.247, 16.698], [0.555, 8.913, 16.115], [1.413, 1.948, 14.517], [7.721, 4.012, 15.484], [10.15, 1.482, 17.907], [1.61, 5.015, 14.543], [9.924, 5.212, 14.966], [0.552, 1.334, 12.893], [2.52, 4.168, 10.987]]}, "structure_after_r2SCAN": {"cell_angstrom": [10.5, 10.5, 29.0], "elements": "O O O O Si O O Si O O O Si O O Si O O Si O O O O O O O O O O Si O Si O Si O O Si O Si O O O O Si O Si O O Si O O Si Si Si O O Si O O O O O Si Si O Si Si O Si Si Si O O O O O O O O O O O Hf Hf O Hf Hf O O O O O O O O O O O O O Hf O Hf O Hf O O O Hf O O O O Hf O O O O O Hf O Hf O Hf Hf Hf Hf Hf Hf Hf Hf O O O Hf Hf O O Hf O O O Hf O Hf Ti O Dy O O Ti Ti O Dy O O O O O Dy O O O O Dy Ti O", "tags": "1011110101001111001100110100100110001000100101010101011100000001010010011121111122212121112221212222221212111222111122121121111121221222222211121111111111111111111111", "positions_angstrom": [[1.323, 2.082, 9.799], [8.316, 8.392, 5.519], [9.755, 6.549, 15.994], [10.239, 2.879, 12.608], [2.641, 2.533, 10.647], [5.872, 1.268, 12.914], [6.318, 6.711, 5.34], [3.148, 5.731, 11.135], [1.421, 1.264, 5.594], [3.964, 1.817, 9.982], [6.534, 1.057, 6.019], [5.37, 5.598, 6.032], [6.009, 0.262, 10.515], [4.265, 5.628, 9.935], [9.237, 9.622, 11.29], [9.511, 5.372, 12.388], [9.181, 1.003, 5.66], [1.27, 0.757, 8.891], [10.407, 0.246, 11.231], [7.718, 3.396, 12.395], [0.269, 9.429, 5.795], [5.67, 9.144, 5.827], [9.811, 8.162, 11.845], [3.164, 7.627, 8.556], [2.613, 5.385, 7.635], [7.515, 7.072, 12.145], [7.86, 4.992, 8.196], [8.038, 2.604, 7.377], [6.836, 7.947, 13.382], [3.978, 0.631, 5.795], [2.709, 4.539, 6.251], [9.129, 6.305, 10.024], [6.392, -0.006, 12.059], [3.137, 3.019, 6.548], [5.168, 0.045, 8.092], [8.206, 8.943, 8.419], [1.435, 9.645, 9.439], [0.126, 0.5, 6.178], [1.202, 4.577, 5.659], [2.591, 0.856, 7.964], [5.863, 9.071, 12.669], [9.595, 8.329, 7.84], [6.825, 8.054, 6.101], [8.033, 10.4, 12.085], [2.78, 1.459, 6.463], [2.409, 1.854, 12.105], [8.992, 4.563, 5.857], [8.989, 6.775, 11.571], [10.44, 6.802, 5.866], [7.588, 1.278, 17.542], [10.389, 5.257, 6.339], [2.62, 8.523, 9.782], [3.793, 6.082, 8.476], [2.37, 7.205, 10.868], [9.33, 3.781, 10.194], [8.724, 10.226, 14.535], [3.939, 5.173, 5.363], [8.042, 10.459, 7.854], [7.034, 8.044, 7.73], [0.086, 0.824, 7.79], [4.993, 6.322, 7.432], [9.786, 8.22, 6.225], [7.77, 4.099, 6.847], [8.4, 9.096, 9.987], [9.235, 4.966, 9.066], [4.665, 0.326, 9.631], [6.305, 4.276, 6.188], [5.329, 0.082, 6.469], [9.16, 3.805, 11.814], [7.97, 1.132, 6.742], [10.423, 5.112, 7.974], [3.793, 9.575, 10.219], [3.746, 6.111, 15.865], [10.452, 2.97, 19.838], [5.92, 6.506, 23.369], [2.058, 6.496, 19.553], [4.737, 3.002, 19.668], [7.372, 5.096, 17.368], [10.102, 8.352, 17.887], [5.361, 3.463, 14.352], [8.682, 1.255, 21.607], [1.962, 8.252, 22.996], [4.549, 10.003, 21.896], [3.106, 2.783, 16.113], [9.796, 3.005, 21.896], [3.508, 9.911, 17.968], [5.96, 4.749, 21.413], [1.661, 7.507, 14.312], [2.185, 7.984, 17.554], [9.296, 9.881, 16.013], [8.362, 6.501, 23.422], [3.11, 10.002, 23.42], [3.433, 4.753, 21.608], [9.966, 10.014, 19.772], [0.669, 6.504, 23.368], [2.061, 9.944, 19.369], [5.92, 3.002, 23.371], [0.712, 8.251, 21.411], [3.11, 3.002, 23.424], [1.962, 4.752, 22.996], [8.361, 10.002, 23.42], [7.214, 8.251, 22.997], [4.702, 8.25, 17.8], [1.962, 1.25, 22.996], [4.879, 4.623, 17.64], [0.71, 4.753, 21.41], [7.324, 6.514, 19.483], [0.976, 8.189, 19.328], [4.767, 6.436, 19.659], [3.433, 1.254, 21.607], [8.684, 8.252, 21.607], [8.682, 4.754, 21.606], [3.462, 6.391, 18.029], [7.239, 10.082, 19.449], [7.892, 1.108, 14.568], [4.673, 1.211, 17.738], [8.361, 3.004, 23.423], [5.96, 1.244, 21.414], [6.232, 4.808, 19.236], [0.71, 1.244, 21.412], [1.308, 1.745, 16.345], [10.164, -0.085, 13.756], [7.213, 1.251, 22.998], [6.173, 8.28, 19.239], [6.159, 1.319, 19.163], [0.736, 4.798, 19.32], [0.758, 1.125, 19.406], [8.512, 3.153, 17.196], [4.547, 3.004, 21.9], [8.813, 6.602, 17.901], [3.11, 6.502, 23.421], [5.961, 8.25, 21.413], [4.75, 10.006, 19.718], [9.799, 10.003, 21.894], [7.213, 4.752, 22.998], [3.433, 8.252, 21.606], [0.67, 3.004, 23.366], [4.548, 6.504, 21.897], [5.92, 10.004, 23.369], [0.669, 10.003, 23.368], [2.203, 1.958, 18.328], [8.711, 10.054, 18.001], [2.402, 4.497, 18.17], [9.798, 6.503, 21.894], [2.798, 6.215, 14.31], [10.264, 3.073, 16.027], [5.952, 5.196, 15.62], [9.753, 4.674, 17.994], [3.651, 5.706, 12.662], [6.915, 2.541, 13.852], [3.706, 3.038, 17.899], [6.167, 6.908, 14.376], [3.208, 3.032, 13.92], [7.566, 8.297, 17.699], [7.98, 8.826, 14.154], [10.041, 6.538, 19.698], [7.327, 3.119, 19.132], [2.053, -0.138, 16.496], [0.65, 8.553, 15.918], [1.513, 1.618, 14.347], [7.83, 3.73, 15.278], [10.216, 1.148, 17.716], [1.759, 4.687, 14.338], [10.075, 4.836, 14.768], [0.57, 1.229, 12.761], [2.53, 4.165, 10.907]]}, "notes_on_the_results": {"known_limit": "Where our DFT code holds a lanthanide's 4f shell in the core, it uses pslibrary's PAW files with an added f projector. That projector was set by agreement with VASP, so a repeat in VASP isn't wholly independent. "}, "run_times": ["melt and quench of 2 cells with the learned potential PET-MAD, 64 runs (166 atoms): 2,446 to 5,198 s each on 4 vCPUs (AMD EPYC, Intel Xeon).", "r²SCAN relaxation in our DFT code, 127 runs (166 atoms): 114 to 1,018 s each on 16 vCPUs (AMD EPYC, Intel Xeon).", "HSE06 single point in our DFT code, 4 runs (166 atoms): 541 to 1,932 s each on 16 vCPUs (AMD EPYC, Intel Xeon)."]}